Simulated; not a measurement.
{"formula": "C32H30O8S2", "space_group": "P-1", "property": "relaxed structure and formation energy", "method": {"name": "r²SCAN+rVV10", "program": "dft", "known_error": "On molecular and organic crystals with hydrogen in our tests, none with a Hubbard U, it put 14 formation energies 0.1 eV per atom below their measured enthalpies, and made volumes 5% too small, on average. Its competing phases and elements may have used any of our builds. Put on one zero, their energies agreed within 0.13 meV per atom in nine of ten, but about one magnetic run in fifty ended in another state."}, "notes": ["The hull is built from a list of measured and predicted phases of these elements, in the same method. Most of those were relaxed by a learned potential and then loosely by DFT, which in a few left the potential's cell as it was.", "The formation energy leaves out zero-point energy, which matters with so much hydrogen.", "The cohesive energy is relative to free atoms, and not to free molecules.", "An organic compound can lie far above the hull and still keep, since its bonds change only over high barriers.", "The groups are judged by their atoms' distances, and leave out bonds to metals.", "A label such as C1 counts that element's sites, in the structure's order.", "The formation energy is relative to graphite, H₂ molecules, O₂ molecules and orthorhombic S₈.", "Our list of phases has no other structure of this formula, so none was compared."], "caution": "Some of these results are doubtful; see the notes after them.", "values": {"formation_energy_eV_per_atom": -0.27, "energy_above_hull_meV_per_atom": 148, "cohesive_energy_eV_per_atom": 5.07, "band_gap_eV": 0.74, "gap_is_direct": true, "least_direct_gap_eV": 0.74, "density_g_per_cm3": 1.5, "volume_Å3_per_atom": 9.35, "magnetic_order": "none", "covalent_groups_of_non_metals_per_formula_unit": {"C28H22O4S2": 1, "C2H4O2": 2}, "dimensions_of_bonding": 0, "is_polar": false, "nearest_neighbours_Å": {"H–O": 1.01, "C–H": 1.08, "C–O": 1.23, "C–C": 1.36, "C–S": 1.77}, "neighbours": {"C1": "2 H at 1.09 Å (107° apart), 1 C at 1.52 Å and 1 S at 1.82 Å (C–C–S 114°)", "C2, C8, C9 and C15": "3 C at 1.38 to 1.46 Å", "C3 and C13": "2 O at 1.23 to 1.32 Å (123° apart) and 1 C at 1.49 to 1.50 Å", "C4, C10, C11, C12, C14 and C16": "1 H at 1.08 to 1.09 Å and 2 C at 1.36 to 1.43 Å (C–C–C 120 to 123°)", "C5": "2 C at 1.41 Å (121° apart) and 1 S at 1.77 Å", "C6": "2 H at 1.09 Å (106° apart) and 2 C at 1.50 and 1.52 Å (C–C–C 111°)", "C7": "3 H at 1.09 Å and 1 C at 1.49 Å", "H1, H2, H3, H4, H5, H6, H7, H8, H9, H10, H11, H14 and H15": "1 C at 1.08 to 1.09 Å", "H12 and H13": "1 O at 1.01 Å, facing 1 O at 1.62 to 1.63 Å (O–H···O 176 to 179°)", "O1 and O3": "1 C at 1.23 Å", "O2 and O4": "1 H at 1.01 Å and 1 C at 1.31 to 1.32 Å", "S": "2 C at 1.77 and 1.82 Å (103° apart)"}, "lowest_mixture_of_other_formulas": [{"formula": "C", "share_of_atoms": 0.396}, {"formula": "H2O", "space_group": "R-3", "share_of_atoms": 0.333, "formation_energy_eV_per_atom": -1.067, "structure_is_from": "the Materials Project"}, {"formula": "CH4", "space_group": "I-43m", "share_of_atoms": 0.243, "formation_energy_eV_per_atom": -0.258, "structure_is_from": "the Materials Project"}, {"formula": "S", "share_of_atoms": 0.028}], "energy_above_that_mixture_meV_per_atom": 148}, "measured": ["Measured at 100 K: a = 5.055 Å, b = 10.551 Å, c = 13.479 Å, α = 100.07°, β = 94.34° and γ = 92.78° (Journal of Materials Chemistry C, 2013; COD 7233182). The relaxed volume is 4.4% smaller. In the measured cell, the relaxed fractional coordinates put every atom but H within 0.14 Å of its measured place, and every H within 0.29 Å. A measured place of H is often rough, above all where it was found with X-rays, which hardly see H and put it too near the atom that it is bonded to.", "Measured: volume 9.78 Å³/atom (100 K, diffraction)."], "structure": {"cell": {"a": 4.989, "b": 10.437, "c": 13.218, "alpha": 100.43, "beta": 93.27, "gamma": 94.33}, "sites": [["C", "2i", 0.022, 0.2248, 0.2812], ["C", "2i", 0.0531, 0.8657, 0.4873], ["C", "2i", 0.0696, 0.2533, 0.9911], ["C", "2i", 0.1089, 0.7338, 0.4701], ["C", "2i", 0.1242, 0.0838, 0.4388], ["C", "2i", 0.1347, 0.8951, 0.7834], ["C", "2i", 0.1561, 0.7066, 0.0715], ["C", "2i", 0.1801, 0.9513, 0.4249], ["C", "2i", 0.2887, 0.6844, 0.4001], ["C", "2i", 0.3497, 0.5516, 0.3853], ["C", "2i", 0.3538, 0.8979, 0.3513], ["C", "2i", 0.3482, 0.4106, 0.7457], ["C", "2i", 0.3587, 0.8569, 0.8491], ["C", "2i", 0.3995, 0.2824, 0.7333], ["C", "2i", 0.4168, 0.7694, 0.3391], ["C", "2i", 0.475, 0.4942, 0.6852], ["H", "2i", 0.0085, 0.9546, 0.8346], ["H", "2i", 0.0041, 0.6679, 0.5121], ["H", "2i", 0.1223, 0.2855, 0.233], ["H", "2i", 0.091, 0.7035, 0.1487], ["H", "2i", 0.1142, 0.7151, 0.6735], ["H", "2i", 0.2205, 0.9588, 0.7343], ["H", "2i", 0.2119, 0.6097, 0.0387], ["H", "2i", 0.2096, 0.4508, 0.8008], ["H", "2i", 0.2574, 0.4875, 0.4322], ["H", "2i", 0.3266, 0.78, 0.0799], ["H", "2i", 0.3026, 0.2169, 0.7781], ["H", "2i", 0.3882, 0.3137, 0.0773], ["H", "2i", 0.3292, 0.08, 0.0612], ["H", "2i", 0.439, 0.9605, 0.3023], ["H", "2i", 0.4298, 0.5953, 0.6963], ["O", "2i", 0.0979, 0.138, 0.9945], ["O", "2i", 0.2391, 0.3507, 0.0402], ["O", "2i", 0.3731, 0.743, 0.8608], ["O", "2i", 0.4661, 0.0462, 0.1067], ["S", "2i", 0.293, 0.1883, 0.3664]], "relaxed_in": "r²SCAN+rVV10", "before_relaxation": {"source": "a measured one from the Crystallography Open Database", "space_group": "P-1", "cell": {"a": 5.055, "b": 10.551, "c": 13.479, "alpha": 100.07, "beta": 94.34, "gamma": 92.78}, "sites": [["C", "2i", 0.0108, 0.2195, 0.2847], ["C", "2i", 0.0516, 0.8666, 0.4873], ["C", "2i", 0.0664, 0.2529, 0.9909], ["C", "2i", 0.1047, 0.7344, 0.4704], ["C", "2i", 0.1223, 0.0818, 0.4408], ["C", "2i", 0.1364, 0.8982, 0.7805], ["C", "2i", 0.1546, 0.7054, 0.0737], ["C", "2i", 0.1778, 0.9502, 0.4272], ["C", "2i", 0.2814, 0.6838, 0.4022], ["C", "2i", 0.3374, 0.5508, 0.3869], ["C", "2i", 0.3518, 0.8954, 0.3569], ["C", "2i", 0.3586, 0.4132, 0.7375], ["C", "2i", 0.3597, 0.859, 0.8464], ["C", "2i", 0.405, 0.286, 0.7251], ["C", "2i", 0.4104, 0.7674, 0.3448], ["C", "2i", 0.4882, 0.4956, 0.6807], ["H", "2i", 0.0116, 0.947, 0.8234], ["H", "2i", 0.0164, 0.6783, 0.5071], ["H", "2i", 0.0813, 0.2758, 0.24], ["H", "2i", 0.0921, 0.696, 0.1392], ["H", "2i", 0.1172, 0.7315, 0.6741], ["H", "2i", 0.2087, 0.9553, 0.7367], ["H", "2i", 0.2124, 0.6226, 0.0401], ["H", "2i", 0.2383, 0.4476, 0.7845], ["H", "2i", 0.2525, 0.4943, 0.424], ["H", "2i", 0.3041, 0.7703, 0.084], ["H", "2i", 0.3152, 0.2318, 0.7628], ["H", "2i", 0.3557, 0.3191, 0.0703], ["H", "2i", 0.3583, 0.0717, 0.0709], ["H", "2i", 0.4321, 0.9487, 0.3162], ["H", "2i", 0.4526, 0.5843, 0.6902], ["O", "2i", 0.0939, 0.1405, 0.9972], ["O", "2i", 0.2293, 0.3487, 0.0393], ["O", "2i", 0.3831, 0.7473, 0.857], ["O", "2i", 0.4735, 0.0444, 0.1088], ["S", "2i", 0.284, 0.1837, 0.3689]]}}, "notes_on_the_results": {"notes": ["DFT reaches this structure both by itself and after a learned potential has taken the relaxation's first steps. No distortion of lower symmetry was looked for, except any that an order of spins or orbitals brings, so the crystal may be unstable against one.", "The strongest bonds, judged by their lengths, form separate C₂₈H₂₂O₄S₂ and C₂H₄O₂ groups, and the shortest contact between those is H–O at 1.62 Å. Between atoms other than H it is O–O at 2.62 Å.", "No moments survive from a start with parallel spins.", "The band gap is direct, at the zone-boundary point k = (0, 0.5, −0.5). The valence bands are as high at the zone-boundary point k = (0, 0, 0.5), to within 0.01 eV. Here k is in the reciprocal axes of the conventional cell.", "In our tests on crystals of molecules, so narrow a gap in r²SCAN+rVV10 was typically 25 to 40% narrower than HSE06's, which may itself be too narrow."]}, "run_times": {"relaxation_and_ground_state": ["The learned potential PET-MAD, first guess at the structure, which DFT may not use (72 atoms): 50 s on 4 vCPUs (AMD EPYC).", "r²SCAN+rVV10 single point, 2 runs (72 atoms, 16 k-points, spin-polarised): 13 to 19 s each on 16 vCPUs (AMD EPYC).", "r²SCAN+rVV10 relaxation, 4 runs (72 atoms): from 27 s (72 k-points, 2 steps) to 70 s (30 k-points, 16 steps) on 16 vCPUs (AMD EPYC), summing to 2.7 min.", "r²SCAN+rVV10 single point with band energies, 2 runs (72 atoms, 36 k-points): 28 s (bands at 45 k-points) and 47 s (bands at 140 k-points) on 16 vCPUs.", "Together these used 75 vCPU-minutes."]}}